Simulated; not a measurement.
{"formula": "Bi2CdO4", "space_group": "I4_1/amd", "property": "effective masses", "method": {"name": "r²SCAN without spin–orbit coupling or phonons, as the bare bands' conductivity masses, averaged over each edge's carriers at 300 K", "program": "The DFT code and BoltzTraP2 26.3.1", "known_error": "We have no test on bands as narrow as its holes', whose masses depend strongly on the functional, and whose real carriers often hop as small polarons, while in our tests the electrons' masses of 12 semiconductors were 8% off HSE06's."}, "notes": ["A carrier's mass is the harmonic mean over directions.", "The distance to the next band is the least at one k-point, among the states within 0.1 eV of the edge.", "Spin–orbit coupling on its heavy atoms can change the masses markedly.", "Coordinates of k are in the reciprocal axes of the conventional cell."], "structure": {"origin_choice": 2, "cell": {"a": 14.577, "c": 9.331}, "sites": [["Bi", "16g", 0.1581, 0.4081, 0.875], ["Bi", "16h", 0, 0.1107, 0.2231], ["Cd", "16f", 0.3907, 0, 0], ["O", "16g", 0.3945, 0.6445, 0.875], ["O", "16h", 0, 0.0178, 0.6848], ["O", "32i", 0.1559, 0.052, 0.1179]], "relaxed_in": "r²SCAN", "starting_structure": "a measured one from the Crystallography Open Database"}, "values": {"electron_mass_mₑ": 1.6, "electron_masses_by_direction_mₑ": {"in the ab plane": 1.8, "along c": 1.2}, "electron_density_of_states_mass_mₑ": 2.3, "effective_density_of_conduction_states_at_300_K_per_cm3": 8.9e+19, "conduction_bottom_at": "near k = (0, 0, 0.16)", "distance_to_the_next_conduction_band_eV": 0.09, "hole_mass_mₑ": 12, "hole_masses_by_direction_mₑ": {"in the ab plane": 13, "along c": 10}, "hole_density_of_states_mass_mₑ": 16, "effective_density_of_valence_states_at_300_K_per_cm3": 1.6e+21, "valence_top_at": "near k = (0.25, 0.25, 0.33)", "distance_to_the_next_valence_band_eV": 0.0}, "ground_state": {"method": "r²SCAN", "program": "dft", "energy_above_hull_meV_per_atom": 0, "magnetic_order": "none"}, "notes_on_the_results": {"notes": ["The remaining notes are on the crystal's structure and ground state.", "Without spin–orbit coupling, a wide gap in r²SCAN of an oxide of Bi is typically within about 10% of the measured edge of absorption."]}, "run_times": {"this_property": ["r²SCAN single point with band energies, 7 runs (56 atoms, 3×3×3 k-mesh): from 17 s (bands at 2 k-points) to 5.9 min (bands at 320 k-points) on 16 vCPUs, summing to 17 min.", "BoltzTraP2, band interpolation and Boltzmann transport (56 atoms, 25 bands, 360 irreducible k-points): 7 s on 4 vCPUs (AMD EPYC).", "Together these used 4.5 vCPU-hours."]}}